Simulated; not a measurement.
{"formula": "MnPd", "space_group": "P4/mmm", "property": "thermal expansion", "method": {"name": "the quasi-harmonic approximation to first order (Grüneisen's relation), by finite displacements in r²SCAN", "program": "The DFT code for the forces and stresses, with our own scripts for the phonons and their sums", "known_error": "In our test of r²SCAN on 24 metals, mostly elements, the mean coefficient near 300 K was typically 10% from the measured one, and nine in ten were within 27%, while along an axis r²SCAN and PBEsol differed by up to 7 × 10⁻⁶/K in seven metals, and by 17 in a layered one."}, "notes": ["The phonons are frozen waves at 24 special wavevectors, in supercells of up to 24 atoms, with the crystal pulled and pushed by up to 0.8%.", "The modes and the stiffness are kept as at 0 K, so above 300 K a real crystal's coefficient usually rises further than these do.", "The full quasi-harmonic approximation, which lets the crystal soften as it swells, is no surer than the first order. Here the full approximation takes each frequency as a straight line in the strain. In our test on seven cubic crystals, a fifth to a third of its rise over the first-order value came from that simplification.", "The listed modes are at the volume of 0 K, and their Grüneisen parameters are for pressure from all sides. A single mode's is less sure than a group's, above all at a low frequency.", "In a metal the axes are much less sure than their mean.", "Left out are defects, melting and other changes of phase, and any anharmonicity beyond the modes' shift with strain.", "The spins are held in their order of 0 K at every temperature, so the change of volume as that order is lost, as in Invar, is left out too, as is their heat capacity.", "Heat's excitation of an ion's low-lying d or f levels isn't calculated, so where such levels are unequally filled the axes can be far off.", "In our test of r²SCAN on magnetic metals, the mean coefficient was 1% too high for Fe, 18% too high for Co, 19% too low for Ni (against values from memory), and 2.4 times the measured one for Cr, which is near its Néel point.", "A mean coefficient is over the directions, and at one temperature unless a range is named. The bulk moduli are Reuss's bound. Those at 0 and 300 K are the static lattice's at those temperatures' volumes, so they have only the softening that comes from swelling. The modes are grouped by frequency, and their Grüneisen parameters are weighted by heat capacity. Those, the thermal pressures and any compliances are at the volume of 0 K with zero-point motion, and the mean coefficient is the thermal pressure over three times the modulus there.", "Wavevectors q are in the reciprocal axes of the conventional cell.", "The remaining notes are on the crystal's structure and ground state.", "r²SCAN can give a metal moments that are too large, or that the real one lacks, and can choose the wrong order.", "r²SCAN's large moments on Mn made several metals' volumes over 5% too large in our tests."], "caution": "Some of these results are doubtful; see the notes after them.", "structure": {"cell": {"a": 2.847, "c": 3.626}, "sites": [["Mn", "1a", 0, 0, 0], ["Pd", "1d", 0.5, 0.5, 0.5]], "relaxed_in": "r²SCAN", "starting_structure": "a calculated one from the Materials Project"}, "values": {"mean_linear_expansion_at_300_K_1e-6_per_K": 12.6, "expansion_by_axis_at_300_K_1e-6_per_K": {"a": 16.8, "b": 16.8, "c": 4.3}, "thermal_pressure_by_axis_at_300_K_MPa_per_K": {"a": 5.3, "b": 5.3, "c": 4.9}, "compliances_at_0_K_per_TPa": {"S11 + S12": 6.61, "S13": -3.7, "S33": 8.85}, "mean_linear_expansion_by_temperature_1e-6_per_K": {"100 K": 8.5, "200 K": 11.8, "300 K": 12.6, "400 K": 13.0, "500 K": 13.1, "700 K": 13.3, "1000 K": 13.4, "1300 K": null}, "mean_linear_expansion_from_300_to_1000_K_1e-6_per_K": 13.2, "fully_quasi_harmonic_expansion_at_300_K_1e-6_per_K": 13.6, "electrons_part_of_expansion_1e-6_per_K": 0.1, "mean_gruneisen_parameter_at_300_K": 1.96, "mean_frequency_by_third_of_the_modes_cm-1": {"lowest": 107, "middle": 162, "highest": 214}, "gruneisen_parameter_by_third_of_the_modes": {"lowest": 1.8, "middle": 2.0, "highest": 2.0}, "part_of_mean_expansion_by_third_of_the_modes_1e-6_per_K": {"lowest": 4.0, "middle": 4.4, "highest": 4.3}, "thermal_pressure_at_300_K_MPa_per_K": 5.2, "zero_point_swelling_percent_of_volume": 0.47, "volume_at_300_K_Å3_per_atom": 14.88, "density_at_300_K_g_per_cm3": 9.0, "static_bulk_modulus_GPa": 141, "bulk_modulus_at_0_K_GPa": 138, "bulk_modulus_at_300_K_GPa": 133, "heat_capacity_at_constant_pressure_at_300_K_J_per_K_mol_atoms": 24.3, "specific_heat_at_300_K_J_per_g_K": 0.301, "electrons_part_of_heat_capacity_J_per_K_mol_atoms": 0.1, "calculated_wavevectors": [{"at": "q = (1/12, 1/12, 0)", "percent_of_zone": 1.9, "modes_as_cm-1_and_gruneisen_parameter": [[42, 1.9], [45, 1.9], [63, 2.1], [181, 1.92], [187, 1.86], [219, 2.28]]}, {"at": "q = (1/12, 1/12, 1/6)", "percent_of_zone": 3.7, "modes_as_cm-1_and_gruneisen_parameter": [[44, 1.4], [65, 1.9], [100, 2.1], [178, 1.9], [181, 1.84], [226, 2.18]]}, {"at": "q = (1/12, 1/12, 1/3)", "percent_of_zone": 3.7, "modes_as_cm-1_and_gruneisen_parameter": [[82, 1.6], [98, 1.9], [129, 2.0], [171, 1.81], [175, 1.85], [232, 2.02]]}, {"at": "q = (1/12, 1/12, 1/2)", "percent_of_zone": 1.9, "modes_as_cm-1_and_gruneisen_parameter": [[111, 1.9], [114, 2.0], [123, 1.9], [166, 1.7], [176, 1.98], [232, 1.92]]}, {"at": "q = (1/4, 1/12, 0)", "percent_of_zone": 3.7, "modes_as_cm-1_and_gruneisen_parameter": [[79, 1.7], [94, 1.9], [132, 2.3], [174, 1.82], [206, 1.81], [212, 2.22]]}, {"at": "q = (1/4, 1/12, 1/6)", "percent_of_zone": 7.4, "modes_as_cm-1_and_gruneisen_parameter": [[80, 1.8], [88, 1.7], [144, 2.3], [172, 1.85], [203, 1.78], [215, 2.21]]}, {"at": "q = (1/4, 1/12, 1/3)", "percent_of_zone": 7.4, "modes_as_cm-1_and_gruneisen_parameter": [[82, 1.5], [107, 1.8], [140, 2.1], [165, 1.9], [203, 1.91], [221, 2.2]]}, {"at": "q = (1/4, 1/12, 1/2)", "percent_of_zone": 3.7, "modes_as_cm-1_and_gruneisen_parameter": [[102, 1.4], [113, 1.8], [126, 2.3], [159, 1.8], [205, 2.04], [224, 2.19]]}, {"at": "q = (5/12, 1/12, 0)", "percent_of_zone": 3.7, "modes_as_cm-1_and_gruneisen_parameter": [[112, 1.6], [129, 2.1], [157, 1.9], [180, 2.32], [202, 2.08], [220, 1.66]]}, {"at": "q = (5/12, 1/12, 1/6)", "percent_of_zone": 7.4, "modes_as_cm-1_and_gruneisen_parameter": [[113, 1.6], [119, 1.9], [150, 2.0], [167, 2.1], [213, 2.16], [221, 1.84]]}, {"at": "q = (5/12, 1/12, 1/3)", "percent_of_zone": 7.4, "modes_as_cm-1_and_gruneisen_parameter": [[98, 1.4], [117, 1.7], [131, 2.3], [154, 1.9], [222, 1.98], [225, 2.35]]}, {"at": "q = (5/12, 1/12, 1/2)", "percent_of_zone": 3.7, "modes_as_cm-1_and_gruneisen_parameter": [[91, 0.8], [115, 2.2], [122, 2.0], [148, 1.8], [223, 2.07], [228, 2.37]]}, {"at": "q = (1/4, 1/4, 0)", "percent_of_zone": 1.9, "modes_as_cm-1_and_gruneisen_parameter": [[109, 2.0], [115, 1.9], [153, 2.3], [194, 1.66], [203, 2.03], [204, 2.18]]}, {"at": "q = (1/4, 1/4, 1/6)", "percent_of_zone": 3.7, "modes_as_cm-1_and_gruneisen_parameter": [[109, 1.8], [118, 2.1], [149, 2.1], [194, 1.79], [200, 1.99], [208, 2.2]]}, {"at": "q = (1/4, 1/4, 1/3)", "percent_of_zone": 3.7, "modes_as_cm-1_and_gruneisen_parameter": [[101, 1.6], [135, 1.9], [136, 2.3], [192, 1.85], [198, 2.0], [214, 2.21]]}, {"at": "q = (1/4, 1/4, 1/2)", "percent_of_zone": 1.9, "modes_as_cm-1_and_gruneisen_parameter": [[102, 1.2], [122, 2.1], [146, 2.5], [187, 1.69], [199, 2.07], [217, 2.23]]}, {"at": "q = (5/12, 1/4, 0)", "percent_of_zone": 3.7, "modes_as_cm-1_and_gruneisen_parameter": [[132, 2.0], [135, 1.9], [154, 2.1], [196, 2.11], [205, 2.08], [219, 1.86]]}, {"at": "q = (5/12, 1/4, 1/6)", "percent_of_zone": 7.4, "modes_as_cm-1_and_gruneisen_parameter": [[127, 1.8], [139, 2.1], [148, 2.1], [194, 1.96], [209, 2.23], [218, 1.87]]}, {"at": "q = (5/12, 1/4, 1/3)", "percent_of_zone": 7.4, "modes_as_cm-1_and_gruneisen_parameter": [[117, 1.6], [141, 2.2], [147, 2.2], [186, 1.83], [215, 2.27], [216, 1.94]]}, {"at": "q = (5/12, 1/4, 1/2)", "percent_of_zone": 3.7, "modes_as_cm-1_and_gruneisen_parameter": [[109, 1.4], [138, 2.2], [152, 2.4], [180, 1.73], [215, 1.94], [217, 2.35]]}, {"at": "q = (5/12, 5/12, 0)", "percent_of_zone": 1.9, "modes_as_cm-1_and_gruneisen_parameter": [[141, 1.9], [144, 2.0], [151, 2.0], [188, 2.14], [223, 2.03], [224, 2.07]]}, {"at": "q = (5/12, 5/12, 1/6)", "percent_of_zone": 3.7, "modes_as_cm-1_and_gruneisen_parameter": [[138, 1.8], [151, 2.0], [154, 2.1], [193, 2.11], [220, 2.0], [220, 2.02]]}, {"at": "q = (5/12, 5/12, 1/3)", "percent_of_zone": 3.7, "modes_as_cm-1_and_gruneisen_parameter": [[130, 2.0], [161, 2.3], [165, 2.3], [200, 2.08], [212, 1.84], [213, 1.94]]}, {"at": "q = (5/12, 5/12, 1/2)", "percent_of_zone": 1.9, "modes_as_cm-1_and_gruneisen_parameter": [[126, 2.1], [165, 2.4], [174, 2.53], [203, 2.26], [205, 1.61], [206, 1.73]]}]}, "measured": ["Measured: volume 14.84 Å³/atom (diffraction)."], "ground_state": {"method": "r²SCAN", "program": "dft", "energy_above_hull_meV_per_atom": 0, "magnetic_order": "antiferromagnetic"}, "notes_on_the_results": {"notes": ["As a check, a set that samples the zone more coarsely (14 special wavevectors, in supercells of up to 24 atoms) gives a mean coefficient of 12.7 × 10⁻⁶/K and a mean Grüneisen parameter of 1.97, both at 300 K. Along an axis the two sets' coefficients differ by up to 0.4 × 10⁻⁶/K. Both sets were chosen by the learned potential PET-OMat, which gives 8.8 × 10⁻⁶/K for the mean coefficient at 300 K, on a structure that the potential relaxed and DFT didn't.", "By 1300 K its length along an axis has changed by over 1.7%, beyond which this first-order theory isn't trusted. At face value, and if the crystal stays solid, its mean coefficient is 13.5 × 10⁻⁶/K at 1300 K, which isn't counted as a result.", "In the coarser set of wavevectors, the Grüneisen parameters of the groups of modes differ by up to 0.05, and their mean frequencies by up to 1%.", "No mode at these wavevectors has a negative Grüneisen parameter.", "In DFT the crystal has no imaginary mode at the wavevectors that were calculated for these numbers, near the volume that zero-point motion gives it. The electrons are smeared by 0.25 eV, which can hide an instability that comes from states near the Fermi level. The crystal is stable throughout the zone in the learned potential PET-OMat, on a structure that the potential relaxed and DFT didn't.", "A separate calculation of its harmonic spectrum, by frozen waves, found no imaginary mode at its own wavevectors.", "The remaining notes are on the crystal's structure and ground state.", "The crystal's relaxation began in space group Pm-3m with 2 atoms in the primitive cell, and didn't keep that symmetry.", "Against the structure on which the magnetic orders were first compared, the lowest one's relaxation strains the crystal by up to 15.3%."]}, "run_times": {"this_property": ["The learned potential PET-OMat, relaxation, and quasi-harmonic phonons in supercells (2-atom unit cell): 69 s on 4 vCPUs (AMD EPYC).", "r²SCAN single point, 14 runs (4 atoms, spin-polarised): from 28 s (432 k-points) to 47 s (3,744 k-points) on 4 vCPUs (AMD EPYC), summing to 8.7 min.", "r²SCAN single point, 272 runs (spin-polarised): from 16 s (8 atoms, 216 k-points) to 2.2 min (24 atoms, 90 k-points) on 16 vCPUs, summing to 4.7 h.", "Together these used 76 vCPU-hours."]}}